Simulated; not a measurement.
{"formula": "SrCa4P8", "space_group": "C2/m", "property": "point defect", "of": {"defect": "Ca vacancy", "site": ["Ca", "4g", 0, 0.3262, 0]}, "method": {"name": "HSE06 supercell at one k-point, with the atoms held where r²SCAN left them after a search in PBEsol, and corrected for its size", "program": "VASP 6.6.1, with our DFT code for the band gap and the permittivities, and pydefect 0.10.1 for the correction"}, "notes": ["VASP then ran HSE06 on six of the defect's structures and on the perfect cell, with the atoms held. Those are the states that were stable in r²SCAN or might become so, and the hybrid hasn't tested any other charge. The valence-band top is the perfect cell's highest level, moved by r²SCAN's step from its k-point to the true top, and the gap of 1.9 eV is HSE06's by our DFT code.", "Only the nearest neighbours are listed, so longer bonds may be left out.", "The remaining notes are on the crystal's structure and ground state.", "The gap in r²SCAN is typically 20 to 30% too narrow, by our tests."], "caution": "Some of these results are doubtful; see the notes after them.", "structure": {"cell": {"a": 6.993, "b": 11.929, "c": 7.545, "beta": 107.18}, "sites": [["Sr", "2a", 0, 0, 0], ["Ca", "4g", 0, 0.3262, 0], ["Ca", "4h", 0, 0.1645, 0.5], ["P", "4i", 0.2805, 0, 0.7425], ["P", "4i", 0.4486, 0, 0.3386], ["P", "8j", 0.2221, 0.3453, 0.7332]], "relaxed_in": "r²SCAN", "starting_structure": "a calculated one, made by putting other elements into a structure from the Materials Project or the Crystallography Open Database and relaxing it with the learned potential PET-OMat"}, "values": {"host_band_gap_eV": 1.87, "stable_charges": null, "transition_levels": [{"charges": "+2/-2", "above_valence_band_eV": null, "below_conduction_band_eV": null}]}, "ground_state": {"method": "r²SCAN", "program": "our DFT code", "energy_above_hull_meV_per_atom": 7, "magnetic_order": "none"}, "notes_on_the_results": {"notes": ["Charges from +4 to −2 were calculated, in a supercell of 52 atoms whose images lie 11.0 Å apart. There, at one mean-value k-point, away from Γ, VASP relaxed 21 defect structures with PBEsol, and then, with r²SCAN, the best at each charge that the defect held. A relaxation stops, often at its first step in the second functional, once it is predicted to gain under 4 meV more in the first or 8 meV in the second, and that gain is counted. One that runs out of steps may have up to 50 meV left. The size correction (after Kumagai and Oba) uses a static permittivity of 14.0 to 15.9 by axis. Of two sites it is on the one that is lowest at a charge of 0, by 0.67 eV in PBEsol. Its other charges were started only there, and on another site its levels may differ.", "As the Fermi level rises through the gap, the defect's charge seems to go from +2 to −2. (+2/−2) isn't settled: at a charge of −1, its hole might trap itself in so polar a crystal, and no distortion that would trap it was calculated. Whatever that state's energy, the charges 0 and −2 cross 0.53 eV above the valence-band top and 1.34 eV below the conduction-band bottom. The charge of +2 may not be stable at all, since the state at a charge of −1 may lie lower.", "Counting from the valence-band top, the study from r²SCAN's energies, in the same gap, has (+2/+1) at 0.48 eV; (+1/−2) unsettled at 0.60 eV. Not all of that study's levels are settled.", "At a charge of −2, its 8 nearest P (at first 2.89 to 3.39 Å away) move about 0.05 Å outwards. At a charge of +2, one P atom nearby moves 1.0 Å towards the site, and then has 2 P at 2.15 to 2.28 Å, while one other P atom moves 1.0 Å towards the site, and 4 atoms have between them formed 2 P–P bonds of 2.28 Å.", "These further numbers aren't settled. By HSE06's own states, at +4, +3, +2, +1, 0 and −2, (+2/−2) lies 0.63 eV above the valence-band top.", "The study in r²SCAN has these doubts, which the hybrid hasn't tested. Two or more of the vacancy's holes can bond the anions around it in many ways, and the search began from few of those. In our tests on cations' vacancies a wider one lowered some states by over 1 eV, and changed the stable charges of 25 of 38, mostly by adding a positive one low in the gap. So at the charges that hold that many holes the energy may be too high, and a stable charge or a level may be missing or wrong."], "on_the_method": {"known_error": "This sort of defect wasn't checked systematically, but donors' levels deeper than 0.1 eV were 0.3 eV from measured ones on average, and anion vacancies' 0.5 eV."}}, "run_times": {"this_property": ["Our DFT code, r²SCAN single point (13 atoms, 32 k-points): 6 s on 4 vCPUs (AMD EPYC).", "Our DFT code, HSE06 single point with band energies (13 atoms, 63 k-points, bands at 6 k-points): 4.2 min on 16 vCPUs (AMD EPYC).", "Our DFT code, r²SCAN single point with band energies (13 atoms, 63 k-points, bands at 4 k-points): 9 s on 4 vCPUs (AMD EPYC).", "Our DFT code, r²SCAN DFPT Γ-point phonons, permittivity and Born charges with their ground state (13 atoms, 84 k-points, further k-points of its own for the field's response): 66 s on 16 vCPUs (AMD EPYC).", "pydefect, finite-size charge corrections, 27 runs: 2 to 4 s each on 4 vCPUs, summing to 74 s.", "Its runs, timed or not, include those on the perfect crystal, and the semilocal search for the defect's structures."]}}